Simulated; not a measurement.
{"formula": "K3SmAs2S8", "space_group": "C2/c", "property": "relaxed structure and ground state", "method": {"name": "LAK", "program": "VASP 6.6.1", "in_general": "The crystal is relaxed with density functional theory in VASP, a plane-wave PAW code, using LAK, a meta-GGA functional, with spin. DFT starts from a learned potential's guess (PET-MAD or PET-OMat) where that lies near the starting structure, and from the starting structure too where the guess goes far. A few collinear magnetic orders are tried wherever a moment survives, and the relaxation keeps the starting symmetry unless such an order lowers it. All this is at 0 K, for perfectly ordered crystals, without zero-point energy, spin–orbit coupling, a Hubbard U or long-range dispersion forces. VASP gives the energies, forces and stresses, and our own optimiser moves the atoms and the cell, with the stress corrected for the finite cutoff.", "caveats": ["Sm's empty 4f level may really lie below the conduction band, and narrow the gap.", "Holding 4f in the core can leave false steps in formation energy against La and Lu, which keep it in the valence. We haven't measured them in LAK. A frozen 4f shell overstates the lanthanides' contraction. In our r²SCAN tests against measured cells, insulators' volumes were typically 2% too large with Pr or Nd and 1 to 2% too small with Dy to Tm, against 0.5% too large with Y, La or Lu.", "Our PAW files hold the 4f electrons of Sm in the core, as those of a trivalent ion, so its 4f moments and levels are left out unless a method treats that shell by name."]}, "notes": ["Sm is calculated as trivalent, with its 4f electrons held in the core, so their moment and levels are left out.", "Holding 4f in the core can leave false steps in formation energy against La and Lu, which keep it in the valence. We haven't measured them in LAK. A frozen 4f shell overstates the lanthanides' contraction. In our r²SCAN tests against measured cells, insulators' volumes were typically 2% too large with Pr or Nd and 1 to 2% too small with Dy to Tm, against 0.5% too large with Y, La or Lu. Sm's empty 4f level may really lie below the conduction band, and narrow the gap."], "values": {"volume_Å3_per_atom": 28.06, "density_g_per_cm3": 2.85, "formation_energy_eV_per_atom": -1.105, "band_gap_eV": 2.25, "least_direct_gap_eV": 2.42, "magnetic_order_without_4f_moments": "none"}, "structure": {"cell": {"a": 10.456, "b": 19.023, "c": 8.81, "beta": 116.29}, "sites": [["K", "4a", 0, 0, 0], ["K", "4e", 0, 0.2384, 0.25], ["K", "4e", 0, 0.496, 0.25], ["Sm", "4e", 0, 0.7428, 0.25], ["As", "8f", 0.2192, 0.378, 0.1058], ["S", "8f", 0.01, 0.3577, 0.515], ["S", "8f", 0.1844, 0.1763, 0.6508], ["S", "8f", 0.1997, 0.1708, 0.059], ["S", "8f", 0.2453, 0.0112, 0.8703]], "relaxed_in": "LAK", "starting_structure": "a measured one from the Crystallography Open Database", "before_relaxation": {"space_group": "C2/c", "cell": {"a": 10.374, "b": 18.823, "c": 8.848, "beta": 117.01}, "sites": [["K", "4a", 0, 0, 0], ["K", "4e", 0, 0.2362, 0.25], ["K", "4e", 0, 0.495, 0.25], ["Sm", "4e", 0, 0.743, 0.25], ["As", "8f", 0.218, 0.3769, 0.104], ["S", "8f", 0.0129, 0.3562, 0.5177], ["S", "8f", 0.1835, 0.1768, 0.6524], ["S", "8f", 0.2008, 0.1718, 0.0593], ["S", "8f", 0.2461, 0.0115, 0.8716]]}}, "measured": ["Measured at 220 K: a = 10.374 Å, b = 18.823 Å, c = 8.848 Å and β = 117.01° (Wu et al., Inorganic Chemistry, 2006; COD 4332844). The relaxed volume is 2.1% larger. In the measured cell, the relaxed fractional coordinates put every atom within 0.05 Å of its measured place."], "notes_on_the_results": {"notes": ["Relaxed K₃SmAs₂S₈: space group C2/c, 28 atoms in the primitive cell, 28.06 Å³ per atom, 2.85 g/cm³", "Neighbours: K1 has 8 S (4 at 3.14 to 3.24 and 4 at 3.77 to 3.80 Å). K2 and K3 have 8 S at 3.22 to 3.50 Å. Sm has 8 S at 2.85 to 3.14 Å. As has 4 S (1 at 2.14, 2 at 2.18 and 1 at 2.19 Å) [AsS₄ tetrahedron, angles 105 to 113°]. S1 and S2 have 1 As at 2.18 Å, 1 Sm at 2.85 to 2.89 Å and 3 K at 3.22 to 3.80 Å. S3 has 1 As at 2.19 Å, 2 Sm at 3.07 and 3.14 Å and 2 K at 3.46 and 3.77 Å. S4 has 1 As at 2.14 Å and 4 K (1 at 3.14, 2 at 3.24 and 1 at 3.28 Å). The shortest K–As distance is 3.80 Å.", "DFT ends in this structure both from the starting structure and from a learned potential's guess.", "Formation energy: −1.105 eV per atom, from bcc K (space group Im-3m), rhombohedral Sm (space group R-3m, with weak antiferromagnetic 5d moments in LAK), grey As (space group R-3m) and orthorhombic S₈ (space group Fddd).", "Magnetism: no moments survive from a start with parallel spins. Sm's 4f moment is left out, since its 4f electrons are held in the core.", "Band gap (LAK): 2.25 eV, indirect, from the zone-boundary point k = (0, 1, 0) to Γ. The least direct gap is 2.42 eV, at the zone-boundary point k = (0, 1, 0). Here k is in the reciprocal axes of the conventional cell."]}, "run_times": {"this_calculation": ["The learned potential PET-OMat, first guess at the structure, which DFT may not use (28 atoms): 13 s on 4 vCPUs (AMD EPYC).", "VASP, LAK single point, 2 runs (28 atoms, 6 k-points, spin-polarised, light settings): 12 to 13 min each on 4 vCPUs (AMD EPYC).", "VASP, LAK single point (28 atoms, 36 k-points): 11 min on 16 vCPUs (AMD EPYC).", "The learned potential PET-OMat, finite-difference Hessian to precondition DFT's relaxation, 2 runs (28 atoms): 15 to 18 s each on 4 vCPUs (AMD EPYC).", "VASP, LAK relaxation, 2 runs (28 atoms, 4 steps): 7.0 min (4 k-points) and 9.0 min (6 k-points) on 16 vCPUs (AMD EPYC).", "VASP, LAK single point with band energies (28 atoms, 16 k-points, bands at 55 k-points): 34 min on 16 vCPUs (Intel Xeon).", "Together these used 18 vCPU-hours."]}}